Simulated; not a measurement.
{"formula": "Ca11Si9As16", "space_group": "P1", "property": "effective masses", "method": {"name": "r²SCAN without spin–orbit coupling or phonons, as the bare bands' conductivity masses, averaged over each edge's carriers at 300 K", "program": "The DFT code and BoltzTraP2 26.3.1", "known_error": "We have no test on bands as narrow as its holes', whose masses depend strongly on the functional, and whose real carriers often hop as small polarons, while in our tests the electrons' masses of 12 semiconductors were 8% off HSE06's."}, "notes": ["A carrier's mass is the harmonic mean over directions.", "The distance to the next band is the least at one k-point, among the states within 0.1 eV of the edge.", "Values are capped at 50 mₑ. A heavier mass is only rough, and the interpolation's noise can make it far too light.", "Coordinates of k are in the reciprocal axes of the conventional cell."], "caution": "The crystal's structure or ground state is in some doubt; see the notes after the results.", "structure": {"cell": {"a": 7.119, "b": 7.287, "c": 17.576, "alpha": 90.28, "beta": 89.71, "gamma": 111.42}, "sites": [["Ca", "1a", 0, 0, 0], ["Ca", "1a", -0.002, 0.9667, 0.2577], ["Ca", "1a", 0.4799, 0.5253, 0.7551], ["Ca", "1a", 0.479, 0.4906, 0.5049], ["Ca", "1a", 0.4856, 0.4838, -0.0008], ["Ca", "1a", 0.4926, 0.0066, 0.8795], ["Ca", "1a", 0.4966, 0.0033, 0.3809], ["Ca", "1a", 0.4995, 0.965, 0.1242], ["Ca", "1a", 0.9761, 0.4883, 0.8782], ["Ca", "1a", 0.9818, 0.4852, 0.3825], ["Ca", "1a", 0.9921, 0.0161, 0.5017], ["Si", "1a", 0.0163, 0.9585, 0.8087], ["Si", "1a", 0.0665, 0.4316, 0.1811], ["Si", "1a", 0.4155, 0.0715, 0.6808], ["Si", "1a", 0.4571, 0.5349, 0.3124], ["Si", "1a", 0.5308, 0.971, 0.57], ["Si", "1a", 0.5665, 0.4316, 0.2006], ["Si", "1a", 0.9154, 0.0759, 0.6997], ["Si", "1a", 0.9581, 0.5338, 0.0695], ["Si", "1a", 0.9911, 0.5994, 0.6212], ["As", "1a", 0.202, 0.7807, 0.7432], ["As", "1a", 0.2224, 0.26, 0.6373], ["As", "1a", 0.2324, 0.7518, 0.5124], ["As", "1a", 0.232, 0.2409, 0.872], ["As", "1a", 0.2363, 0.7366, 0.0009], ["As", "1a", 0.2448, 0.2507, 0.3741], ["As", "1a", 0.2588, 0.2427, 0.1381], ["As", "1a", 0.2628, 0.7085, 0.255], ["As", "1a", 0.725, 0.7875, 0.6295], ["As", "1a", 0.7189, 0.2535, 0.7451], ["As", "1a", 0.7314, 0.7403, 0.3815], ["As", "1a", 0.7405, 0.7539, 0.8782], ["As", "1a", 0.7348, 0.2501, 0.5071], ["As", "1a", 0.7467, 0.2477, 0.0082], ["As", "1a", 0.7578, 0.2435, 0.2438], ["As", "1a", 0.7641, 0.708, 0.1278]], "relaxed_in": "r²SCAN", "starting_structure": "a calculated one from the Materials Project"}, "values": {"electron_mass_mₑ": 0.74, "electron_masses_by_direction_mₑ": {"at 14° from [110]": 0.44, "at 20° from a": 0.77, "at 4° from the normal to the ab plane": 2.0}, "electron_density_of_states_mass_mₑ": 1.4, "effective_density_of_conduction_states_at_300_K_per_cm3": 4.2e+19, "conduction_bottom_at": "near k = (0.44, −0.46, 0.02)", "distance_to_the_next_conduction_band_eV": 0.02, "hole_mass_mₑ": 3.6, "hole_masses_by_direction_mₑ": {"at 6° from [110]": 1.6, "at 7° from [1−10]": 5.0, "along c": "over 50"}, "hole_density_of_states_mass_mₑ": 4.7, "effective_density_of_valence_states_at_300_K_per_cm3": 2.6e+20, "valence_top_at": "near k = (0.25, 0.25, −0.42)", "distance_to_the_next_valence_band_eV": 0.36}, "ground_state": {"method": "r²SCAN", "program": "dft", "energy_above_hull_meV_per_atom": 53, "magnetic_order": "none"}, "notes_on_the_results": {"notes": ["Holes, whose edge lies at a point near k = (0.25, 0.25, −0.42): 1.60 mₑ at 6° from [110], 5.03 at 7° from [1−10] and 190 along c, with a harmonic mean of 3.62. Their density-of-states mass, with all bands and valleys, is 4.70 mₑ. At the edge's own wavevector, the next band lies 0.66 eV lower. Among the states within 0.1 eV of the edge, that vertical distance falls to about 0.36 eV.", "The remaining notes are on the crystal's structure and ground state.", "The crystal's relaxation moved far from the starting structure.", "At its size, the gap in r²SCAN is typically 20 to 40% too narrow, by our tests, and can be under half the real one."]}, "run_times": {"this_property": ["r²SCAN single point with band energies, 7 runs (36 atoms, 30 k-points): from 17 s (bands at 2 k-points) to 13 min (bands at 320 k-points) on 16 vCPUs, summing to 36 min.", "BoltzTraP2, band interpolation and Boltzmann transport (36 atoms, 7 bands, 767 irreducible k-points): 28 s on 4 vCPUs (AMD EPYC).", "Together these used 9.5 vCPU-hours."]}}